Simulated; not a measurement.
{"formula": "NbS3", "space_group": "P-1", "property": "Bader charges", "method": {"name": "r²SCAN+rVV10, with Bader's analysis of the density", "program": "our DFT code", "known_error": "In our tests on over 100 crystals, our DFT code's and VASP's mean charges of an element differed by 0.01 e in the median, and by about 0.3 e at most, in perchlorates, where our DFT code's match a calculation with all the electrons."}, "notes": ["Sites are numbered by element in the order of the structure's list, and are given only where an element's atoms differ by 0.05 e or more.", "A Bader charge is not an oxidation state: in a salt it's usually smaller, and in an alloy it also counts how the atoms share the space.", "Our own script averages the atoms' charges, and gives any maximum of the density on a bond between two like atoms of a non-metal or metalloid to those atoms."], "caution": "The crystal's structure or ground state is in some doubt; see the notes after the results.", "structure": {"cell": {"a": 4.995, "b": 6.754, "c": 9.184, "alpha": 90.07, "beta": 97.19, "gamma": 90.02}, "sites": [["Nb", "2i", 0.2137, 0.0973, 0.3447], ["Nb", "2i", 0.2167, 0.6492, 0.3537], ["S", "2i", 0.0244, 0.6229, 0.8126], ["S", "2i", 0.0352, 0.133, 0.837], ["S", "2i", 0.26, 0.3661, 0.544], ["S", "2i", 0.2651, 0.8856, 0.5633], ["S", "2i", 0.3662, 0.8678, 0.1564], ["S", "2i", 0.3779, 0.3764, 0.1857]], "relaxed_in": "r²SCAN+rVV10", "starting_structure": "a calculated one from the Materials Project"}, "values": {"mean_charges_e": {"Nb": 1.75, "S": -0.58}, "charges_of_unlike_sites_e": {"S1": -0.39, "S2": -0.4, "S3": -0.98, "S4": -0.96, "S5": -0.39, "S6": -0.38}, "mean_basin_volumes_Å3": {"Nb": 12.2, "S": 21.6}}, "ground_state": {"method": "r²SCAN+rVV10", "program": "our DFT code", "energy_above_hull_meV_per_atom": 21, "magnetic_order": "none"}, "notes_on_the_results": {"notes": ["The remaining notes are on the crystal's structure and ground state.", "The crystal lies 21 meV per atom above another structure of this formula, one from the Materials Project in space group P2_1/m.", "In r²SCAN+rVV10, a gap as narrow as this crystal's is often half the real one, or less."]}, "run_times": {"this_property": ["Our DFT code, r²SCAN+rVV10 single point with Bader charges (16 atoms, 128 k-points): 25 s on 16 vCPUs (AMD EPYC)."]}}